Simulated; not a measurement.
{"formula": "RaCa4Te5", "space_group": "C2/m", "property": "relaxed structure and formation energy", "method": {"name": "r²SCAN+rVV10", "program": "dft", "known_error": "On compounds with a large volume per atom in our tests, it missed measured formation enthalpies by 0.06 eV per atom and volumes by 1.7% on average."}, "notes": ["A learned potential took the relaxation's first steps, and DFT finished it. No distortion of lower symmetry was looked for, except any that an order of spins or orbitals brings, so the crystal may be unstable against one.", "The values with spin–orbit coupling rest on a further run, with no atom moved. All the others leave it out.", "The hull is built from a list of measured and predicted phases of these elements, in the same method. Most of those were relaxed by a learned potential and then loosely by DFT, which in a few left the potential's cell as it was.", "A label such as Ca1 counts that element's sites, in the structure's order.", "The formation energy is relative to bcc Ra, fcc Ca and trigonal Te.", "Our list of phases has no other structure of this formula, so none was compared.", "Nearly all the compounds of Ra from which the hull is built are copies of like elements' compounds, so a missing competing phase is likelier than usual.", "Radium has no stable isotope, so this crystal is radioactive.", "The gap in r²SCAN+rVV10 is typically 20 to 30% too narrow, by our tests.", "With spin–orbit coupling a gap in r²SCAN+rVV10 is usually too narrow, so it needn't be nearer the real one than the gap without."], "values": {"formation_energy_eV_per_atom": -1.898, "energy_above_hull_meV_per_atom": 42, "cohesive_energy_eV_per_atom": 4.2, "band_gap_eV": 1.9, "gap_is_direct": false, "least_direct_gap_eV": 2.41, "density_g_per_cm3": 4.88, "volume_Å3_per_atom": 34.84, "magnetic_order": "none", "formation_energy_with_spin_orbit_eV_per_atom": -1.89, "band_gap_with_spin_orbit_eV": 1.63, "least_direct_gap_with_spin_orbit_eV": 2.18, "dimensions_of_bonding": 3, "is_polar": false, "nearest_neighbours_Å": {"Ca–Te": 3.14, "Ra–Te": 3.44}, "neighbours": {"Ra": "6 Te (2 at 3.44 and 4 at 3.47 Å) [RaTe₆ octahedron, angles 83 to 97°]", "Ca1": "6 Te at 3.15 to 3.35 Å [CaTe₆ octahedron, angles 84 to 97°]", "Ca2": "6 Te at 3.14 to 3.26 Å [CaTe₆ octahedron, angles 85 to 96°]", "Te1": "6 Ca at 3.22 Å", "Te2": "5 Ca (1 at 3.14, 2 at 3.23 and 2 at 3.26 Å) and 1 Ra at 3.44 Å", "Te3": "4 Ca (2 at 3.15, 1 at 3.24 and 1 at 3.35 Å) and 2 Ra at 3.47 Å"}, "lowest_mixture_of_other_formulas": [{"formula": "CaTe", "space_group": "Fm-3m", "share_of_atoms": 0.8, "formation_energy_eV_per_atom": -1.927, "structure_is_from": "the Materials Project"}, {"formula": "RaTe", "space_group": "Fm-3m", "share_of_atoms": 0.2, "formation_energy_eV_per_atom": -1.994, "structure_is_by_analogy": true}], "energy_above_that_mixture_meV_per_atom": 42}, "structure": {"cell": {"a": 15.311, "b": 4.603, "c": 11.362, "beta": 119.51}, "sites": [["Ra", "2a", 0, 0, 0], ["Ca", "4i", 0.2018, 0, 0.7898], ["Ca", "4i", 0.4049, 0, 0.6006], ["Te", "2c", 0, 0, 0.5], ["Te", "4i", 0.2071, 0, 0.3183], ["Te", "4i", 0.3875, 0, 0.1122]], "relaxed_in": "r²SCAN+rVV10", "before_relaxation": {"source": "a guess, made by putting other elements into another crystal's structure, with its cell estimated from like compounds, by learned potentials and a fit to DFT's volumes", "space_group": "C2/m", "cell": {"a": 15.352, "b": 4.618, "c": 11.364, "beta": 119.53}, "sites": [["Ra", "2a", 0, 0, 0], ["Ca", "4i", 0.2027, 0, 0.7897], ["Ca", "4i", 0.4064, 0, 0.6032], ["Te", "2c", 0, 0, 0.5], ["Te", "4i", 0.2082, 0, 0.3217], ["Te", "4i", 0.3847, 0, 0.1144]]}}, "notes_on_the_results": {"notes": ["Through its 6 Te, Ra shares edges with 2 Ra and 10 Ca, and corners with 6 Ca. Through its 6 Te, Ca1 shares edges with 3 Ra and 9 Ca, and corners with 2 Ra and 4 Ca (Ca–Te–Ca 169 to 180°). Through its 6 Te, Ca2 shares edges with 2 Ra and 10 Ca, and corners with 1 Ra and 5 Ca (Ca–Te–Ca 169 to 180°).", "The relaxed crystal is itself among the listed phases, one built by analogy with a form of BaCa₄Te₅.", "No moments survive from a start with parallel spins.", "The band gap is indirect, from Γ to the zone-boundary point k = (1, 0, 0). The least direct gap lies at a point near k = (0.61, 0, −0.2). Here k is in the reciprocal axes of the conventional cell."]}, "run_times": {"relaxation_and_ground_state": ["The learned potential PET-MAD, first guess at the structure, which DFT may not use (10 atoms): 13 s on 4 vCPUs (AMD EPYC).", "r²SCAN+rVV10 single point, 2 runs (10 atoms): 46 s (24 k-points) and 1.8 min (30 k-points, spin-polarised) on 4 vCPUs (Intel Xeon).", "r²SCAN+rVV10 single point (10 atoms, 108 k-points): 24 s on 16 vCPUs (Intel Xeon).", "r²SCAN+rVV10 relaxation (10 atoms, 30 k-points, 7 steps): 60 s on 16 vCPUs (Intel Xeon).", "r²SCAN+rVV10 single point with band energies, 2 runs (10 atoms, 30 k-points): 14 s (bands at 36 k-points) and 27 s (bands at 64 k-points) on 16 vCPUs (Intel Xeon).", "r²SCAN+rVV10 single point with band energies, 2 runs (10 atoms, 30 k-points): 46 s (bands at 20 k-points) and 56 s (bands at 10 k-points) on 4 vCPUs (Intel Xeon).", "r²SCAN+rVV10+SOC single point with band energies, 2 runs (10 atoms, 24 k-points): 66 s (bands at 12 k-points) and 12 min (with a search for the band edges over many further k-points) on 16 vCPUs (Intel Xeon).", "Together these used 4.2 vCPU-hours."]}}